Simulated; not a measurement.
{"material": "amorphous B₃₉Si₃₇Ge₂₄ oxide", "family": "silicate glasses and oxynitrides", "design": {"base": "Si", "second": "B", "second_percent": 39, "third": "Ge", "third_percent": 24, "fourth": null, "fourth_percent": 0, "nitrogen": 0}, "nominal_atomic_percent": {"B": 13.9, "Ge": 8.56, "O": 64.35, "Si": 13.19}, "method": "One cell of this glass, which learned potentials quenched from the melt and DFT then relaxed. One cell's values scatter about the glass's. Springs kept the hot anions from pairing. So fast a quench leaves more disorder than a real glass has, and the composition may really crystallise or unmix. VASP then calculated the cells in r²SCAN+rVV10 at one k-point, without spin. A cell counts as relaxed if no force is over 0.15 eV/Å. A learned potential proposes how the ions follow a strain or a field, and directions in which it slides are pinned. That can leave one cell's modulus a fifth too high. The moduli are Voigt's averages, an upper bound. Neighbours are counted within 1.32 times the cation's usual distance to its three nearest anions, and their means are over the cations. The mean bond length averages each kind of bond's median. The formation energy is from the elements' crystals and molecules, whose runs had their own cutoff and k-meshes, with no correction. The electrons' responses are plain r²SCAN's. The spectrum is of independent electrons on a finer mesh, with the empty bands raised by HSE06's shift. Tauc's line is fitted where α is 30,000 to 200,000 per cm, and no gap is given where it ends well below the cells' lowest transitions. The index is at 633 nm, from ε∞ in a finite field, with that spectrum's dispersion.", "check_against_measurements": {"summary": "Against measurements on dense films and bulk glasses of oxides and oxynitrides, this method's mean error, and its root-mean-square error in a change, were: density 1% low and 5% (45 cases); Young's modulus 18% low and 21% (29 cases); index 1% high and 3% (34 cases); dielectric constant κ 3% low and 37% (76 cases); Tauc gap 13% low and 23% (31 cases, and 1 with no value). Over amorphous materials of all sorts, they were 1% high and 2% for 50 bond lengths, and 1% high and 13% for 53 coordination numbers. No formation energy or thermal conductivity was compared.", "properties": {"density": {"bar": "met", "least_change_taken_as_resolved": "12%"}, "Young's modulus": {"bar": "missed, with an error in a change of 21% (23% among films), against a bar of 11% and 64% for predicting no change", "least_change_taken_as_resolved": "26%"}, "refractive index": {"bar": "missed, with an error in a change of 4.1% among films, against a bar of 3.5% and 19% for predicting no change", "least_change_taken_as_resolved": "7%"}, "dielectric constant κ": {"bar": "missed, with an error in a change of 37% (45% among films), against a bar of 15% and 90% for predicting no change", "least_change_taken_as_resolved": "57%"}, "Tauc gap": {"bar": "missed, with an error in a change of 23%, against a bar of 9% and 39% for predicting no change", "least_change_taken_as_resolved": "26%"}, "mean bond length": {"bar": "missed, with an error in a change of 2.7% among films, against a bar of 2% and 22% for predicting no change", "least_change_taken_as_resolved": "4%"}, "mean coordination number": {"bar": "missed, with an error in a change of 13% (15% among films), against a bar of 10% and 69% for predicting no change", "least_change_taken_as_resolved": "17%"}}}, "atoms_in_the_cell": {"B": 14, "Ge": 9, "O": 65, "Si": 13}, "density_g_per_cm3": 2.68, "youngs_modulus_gpa": 48.541, "mean_coordination": 3.611, "mean_bond_length_angstrom": 1.573, "formation_energy_ev_per_atom": -2.482, "static_dielectric_constant": 4.333, "refractive_index": 1.537, "bulk_modulus_gpa": 32.291, "shear_modulus_gpa": 19.425, "electronic_dielectric_constant": 2.333, "hse06_gap_between_levels_at_gamma_ev": 6.3, "failures": [], "structure_from_the_learned_potential": {"cubic_cell_side_angstrom": 11.175, "positions_angstrom": {"B": [[2.967, 1.958, 0.237], [8.605, 5.899, 2.403], [11.131, 0.939, 5.858], [9.155, 7.795, 4.18], [6.827, 6.422, 6.638], [9.433, 8.048, 6.787], [8.566, 8.85, 11.131], [10.972, 4.566, 9.512], [9.965, 2.621, 10.848], [6.116, 7.141, 4.408], [0.551, 5.901, 4.422], [6.31, 8.804, 1.195], [9.587, 2.035, 4.235], [3.041, 7.152, 7.503]], "Ge": [[5.021, 0.439, 7.36], [5.685, 9.815, 3.785], [9.614, 10.679, 7.832], [0.34, 6.038, 7.111], [8.4, 3.106, 2.017], [6.774, 1.785, 4.145], [1.56, 6.357, 2.033], [2.008, 10.541, 0.274], [4.304, 3.769, 5.489]], "O": [[4.368, 4.11, 7.227], [1.246, 0.935, 6.298], [2.519, 0.755, 3.957], [9.407, 7.942, 10.551], [8.909, 9.144, 7.428], [10.732, 3.28, 9.926], [10.736, 5.666, 10.294], [2.798, 2.911, 5.403], [7.625, 5.479, 7.221], [4.316, 4.912, 1.576], [2.002, 5.635, 0.525], [3.815, 8.182, 7.031], [4.009, 5.048, 4.352], [5.714, 10.024, 7.258], [5.05, 8.38, 0.795], [8.515, 0.712, 8.419], [10.111, 1.284, 11.029], [8.376, 1.904, 4.879], [0.318, 4.714, 8.25], [8.03, 4.69, 2.67], [3.839, 0.596, 6.149], [3.592, 6.283, 8.401], [10.247, 0.016, 6.315], [8.213, 5.651, 9.867], [2.916, 9.358, 10.532], [0.759, 5.283, 3.209], [0.605, 7.813, 1.93], [5.296, 10.616, 10.874], [9.914, 8.803, 3.606], [1.764, 7.049, 7.086], [6.423, 6.201, 5.351], [9.004, 3.31, 0.391], [6.326, 1.601, 7.281], [3.958, 9.679, 3.939], [9.176, 6.155, 1.202], [0.315, 10.246, 0.442], [0.276, 5.202, 5.558], [5.884, 4.986, 9.131], [9.724, 2.416, 2.933], [9.001, 7.714, 5.529], [3.645, 4.35, 10.041], [10.723, 10.586, 9.17], [2.11, 1.021, 10.909], [6.559, 1.576, 9.932], [6.288, 8.461, 4.722], [7.375, 8.392, 0.445], [6.506, 9.626, 2.258], [4.253, 0.753, 8.898], [6.394, 7.467, 7.39], [4.331, 1.84, 0.146], [6.196, 0.167, 4.451], [10.266, 7.211, 7.475], [2.479, 3.102, 0.783], [3.059, 6.863, 2.779], [5.695, 2.927, 4.88], [0.588, 7.277, 4.51], [6.983, 2.136, 2.421], [2.857, 10.529, 1.778], [8.896, 10.174, 11.14], [10.767, 1.81, 4.885], [8.575, 6.818, 3.425], [7.933, 3.321, 8.581], [5.628, 6.728, 3.185], [5.081, 8.508, 9.324], [1.265, 9.694, 3.736]], "Si": [[4.295, 5.825, 2.951], [3.196, 4.518, 0.425], [4.535, 9.192, 10.661], [7.431, 4.863, 8.712], [5.129, 0.918, 10.267], [9.35, 6.334, 10.78], [4.349, 4.895, 8.669], [2.654, 10.44, 3.362], [2.577, 1.326, 5.468], [10.298, 10.891, 10.716], [5.249, 8.547, 7.722], [7.359, 1.812, 8.528], [0.309, 8.455, 3.409]]}}, "structure_relaxed_by_dft": {"cubic_cell_side_angstrom": 11.104, "positions_angstrom": {"B": [[2.898, 1.924, 0.248], [8.492, 5.9, 2.381], [11.049, 0.926, 5.813], [9.049, 7.776, 4.162], [6.844, 6.364, 6.589], [9.372, 7.989, 6.777], [8.513, 8.784, 11.061], [10.95, 4.517, 9.456], [9.92, 2.611, 10.805], [6.105, 7.078, 4.38], [0.516, 5.823, 4.351], [6.264, 8.712, 1.198], [9.538, 2.11, 4.212], [3.041, 7.082, 7.409]], "Ge": [[5.01, 0.453, 7.305], [5.663, 9.748, 3.783], [9.561, 10.607, 7.81], [0.351, 5.975, 7.034], [8.314, 3.143, 1.981], [6.736, 1.789, 4.114], [1.531, 6.326, 1.978], [1.97, 10.428, 0.275], [4.243, 3.766, 5.441]], "O": [[4.344, 4.054, 7.182], [1.237, 0.882, 6.251], [2.51, 0.76, 3.903], [9.394, 7.9, 10.5], [8.847, 9.069, 7.45], [10.72, 3.233, 9.885], [10.711, 5.618, 10.235], [2.725, 2.924, 5.358], [7.663, 5.441, 7.18], [4.267, 4.864, 1.587], [1.998, 5.618, 0.468], [3.84, 8.098, 6.944], [3.939, 5.082, 4.353], [5.708, 9.969, 7.193], [5.007, 8.279, 0.79], [8.462, 0.688, 8.438], [10.042, 1.281, 11.04], [8.327, 1.952, 4.854], [0.354, 4.661, 8.187], [7.831, 4.719, 2.581], [3.844, 0.647, 6.085], [3.548, 6.226, 8.349], [10.136, 0.029, 6.276], [8.179, 5.636, 9.843], [2.878, 9.259, 10.442], [0.744, 5.219, 3.132], [0.58, 7.787, 1.882], [5.259, 10.522, 10.811], [9.814, 8.767, 3.566], [1.779, 6.973, 6.946], [6.404, 6.123, 5.316], [8.932, 3.326, 0.359], [6.317, 1.618, 7.237], [3.937, 9.603, 3.947], [9.195, 6.124, 1.24], [0.278, 10.153, 0.495], [0.247, 5.121, 5.49], [5.87, 4.966, 9.047], [9.672, 2.581, 2.933], [8.934, 7.688, 5.513], [3.649, 4.283, 9.982], [10.689, 10.546, 9.139], [2.047, 0.983, 10.842], [6.503, 1.59, 9.897], [6.281, 8.399, 4.715], [7.342, 8.295, 0.463], [6.457, 9.56, 2.244], [4.224, 0.747, 8.841], [6.419, 7.418, 7.336], [4.266, 1.798, 0.178], [6.191, 0.165, 4.453], [10.221, 7.147, 7.441], [2.411, 3.077, 0.782], [3.018, 6.861, 2.734], [5.623, 2.93, 4.802], [0.527, 7.202, 4.445], [6.942, 2.1, 2.375], [2.859, 10.415, 1.758], [8.803, 10.117, 11.05], [10.716, 1.813, 4.839], [8.434, 6.808, 3.415], [7.935, 3.302, 8.567], [5.592, 6.701, 3.156], [5.062, 8.431, 9.25], [1.246, 9.627, 3.724]], "Si": [[4.247, 5.818, 2.933], [3.165, 4.473, 0.419], [4.498, 9.097, 10.588], [7.428, 4.842, 8.674], [5.084, 0.902, 10.222], [9.34, 6.295, 10.741], [4.329, 4.852, 8.612], [2.641, 10.359, 3.343], [2.548, 1.33, 5.416], [10.221, 10.83, 10.68], [5.261, 8.485, 7.652], [7.327, 1.811, 8.507], [0.277, 8.408, 3.369]]}}, "run_times": ["melt and quench on the learned potential PET-MAD-S 1.6 (with VASP's single points, to correct its pressure), 6 runs (98 to 101 atoms): 5,692 to 11,571 s each on 4 vCPUs (AMD EPYC).", "r²SCAN+rVV10 relaxation in VASP, 6 runs (98 to 101 atoms): 492 to 1,719 s each on 16 vCPUs (AMD EPYC, Intel Xeon).", "r²SCAN response to a field in VASP, 4 runs (98 to 101 atoms): 1,058 to 2,258 s each on 16 vCPUs (AMD EPYC, Intel Xeon).", "r²SCAN response to a field in VASP (again, by damped steps, as the Born charges had missed their sum rule), 3 runs (98 to 101 atoms): 1,181 to 1,934 s each on 16 vCPUs (AMD EPYC, Intel Xeon).", "r²SCAN+rVV10 force constants in VASP, 4 runs (98 to 101 atoms): 1,008 to 1,991 s each on 16 vCPUs (AMD EPYC, Intel Xeon).", "r²SCAN+rVV10 elastic constants in VASP, 6 runs (98 to 101 atoms): 1,295 to 2,770 s each on 16 vCPUs (AMD EPYC).", "HSE06 levels in VASP, 4 runs (98 to 101 atoms): 172 to 244 s each on 16 vCPUs (AMD EPYC, Intel Xeon).", "r²SCAN optical spectrum in VASP, 4 runs (98 to 101 atoms): 447 to 547 s each on 16 vCPUs (AMD EPYC, Intel Xeon)."]}